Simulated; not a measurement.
{"formula": "CaMnOSe", "space_group": "Pca2_1", "property": "refractive index and optical absorption", "method": {"name": "r²SCAN by independent particles, moved to HSE06's gap, without excitons, local fields, phonons or spin–orbit coupling", "program": "dft", "known_error": "We have no test on magnets, and in our tests on 54 other crystals with direct gaps over 1.2 eV, it missed the refractive index measured below the gap by 3% on average."}, "notes": ["In a magnet one shift for all transitions is crude, and those within an ion's own shell, which colour many such crystals, are missing.", "The onsets share the error of HSE06's gap. In our tests on 44 magnetic insulators of 3d metals, HSE06 missed the measured gap, mostly an edge of absorption, by 0.7 eV on average, and was usually too wide.", "The remaining notes are on the crystal's structure and ground state.", "r²SCAN can choose the wrong magnetic order, or give one to a crystal that really has none."], "caution": "The crystal's structure or ground state is in some doubt; see the notes after the results.", "values": {"refractive_index_at_long_wavelengths": 2.16, "electronic_permittivity": 4.67, "refractive_index_at_589_nm": 2.25, "refractive_index_at_589_nm_by_polarisation": {"along a": 2.24, "along b": 2.3, "along c": 2.23}, "birefringence_at_long_wavelengths": 0.053, "birefringence_at_589_nm": 0.066, "abbe_number": 16, "onset_of_direct_absorption_at_1_per_μm_eV": 3.37, "onset_above_band_gap_eV": 0.15, "onset_of_direct_absorption_at_10_per_μm_eV": 4.04, "direct_absorption_at_589_nm_per_μm": 0, "efficiency_of_an_ideal_solar_cell_0.5_μm_thick_by_direct_absorption_percent": 1.8}, "structure": {"cell": {"a": 5.963, "b": 9.027, "c": 5.845}, "sites": [["Ca", "4a", 0.0055, 0.1722, 0], ["Mn", "4a", 0.1028, 0.435, 0.3944], ["O", "4a", 0.0907, 0.4179, 0.0462], ["Se", "4a", 0.0107, 0.8368, 0.0006]], "relaxed_in": "r²SCAN", "starting_structure": "a calculated one from the Open Quantum Materials Database"}, "ground_state": {"method": "r²SCAN", "program": "dft", "energy_above_hull_meV_per_atom": 7, "magnetic_order": "antiferromagnetic"}, "notes_on_the_results": {"notes": ["Every transition is moved up by 0.93 eV, which makes the least direct gap 3.23 eV, as in HSE06. That is also its band gap, to within 0.02 eV.", "The transition across r²SCAN's least direct gap, at Γ, is weak: its Kane energy 2|p|²/m is 0.62 eV, as a mean over polarisations (0.74 along a, 0.29 along b and 0.85 along c). That is summed over the 2 transitions within about 0.03 eV of the lowest. The first transition at that point whose mean Kane energy is 1 eV or more lies 1.33 eV higher.", "The polarisations' onsets lie close together: their spread, from where one reaches 1 per μm to where all do, is 0.06 eV.", "Up to 10 eV, the mean ε₂, smoothed by 0.1 eV, has a peak of 6.0 at 6.8 eV.", "The remaining notes are on the crystal's structure and ground state.", "A non-collinear magnetic order, of which none was calculated, is likely to be lower.", "Without a U, the gap in r²SCAN of a compound with moments on an open d shell can be several times too narrow."]}, "run_times": {"this_property": ["HSE06 single point with band energies (16 atoms, 24 k-points, bands at 4 k-points, spin-polarised): 37 s on 16 vCPUs (AMD EPYC).", "r²SCAN single point with independent-particle optics (16 atoms, 120 k-points, 30-point k-mesh for the optics, 195 bands, k·p interpolation between the k-points, spin-polarised): 56 s on 16 vCPUs (AMD EPYC).", "r²SCAN single point with independent-particle optics (16 atoms, 120 k-points, 1 k-point for the optics, 66 empty bands, spin-polarised): 1.9 min on 16 vCPUs (Intel Xeon).", "Together these used 56 vCPU-minutes."]}}